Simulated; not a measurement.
{"film": "amorphous In–Ga–Zn oxide (In:Ga:Zn = 3:2:1)", "defect": "one added H", "method": "Plane-wave PAW DFT in VASP 6.6.1, with the potentials In_d, Ga_d_GW, Zn, O and H, at 450 eV, in a periodic amorphous cell of about 72 metal atoms, made self-consistent at the one k-point (¼, ¼, ¼). Each run begins with a rough one in PBEsol, which in a charged cell gives a BRMIX warning, as it starts from neutral atoms. Every run is a single point at a structure that r²SCAN relaxed in our DFT code, in a cell that a learned potential had quenched. A defect's structure is a minimum from a search about one site. It needn't be the lowest there, nor its charge the stable one. The cell has one defect for about 100 O, and a uniform background cancels any charge. Its O are matched to the perfect film's by the least movement, which also names any vacant site, and a distance from the defect is from the nearest of that site and its H. r²SCAN and LAK are meta-GGAs, and HSE06 is a screened hybrid. A shift is a core electron's binding energy, as XPS sees it, less its element's mean in the perfect cell. An initial-state shift has no hole, and is that of the depth of r²SCAN's 1s level, for the metals too. A shift with the hole comes from the cost in total energy of taking an electron from one atom's O 1s, In 3d, Ga 2p or Zn 2p shell and out of the cell, while the valence electrons relax, without spin, and the atoms and the other core electrons are held. That cost less the 1s level's depth is set against its mean over eight O, or two atoms of that metal, drawn at random from the perfect cell, and the difference is added to the initial-state shift. A defect's cell is aligned with the perfect one on the levels of the half of the atoms that lie furthest from the defect. The atoms described are any hydroxyl's O, the nearest metal to any H on metal and, where electrons are trapped, the nearby metal or pair of metals whose spheres gain most s electrons in r²SCAN. Beside an H, those must also match the metals that hold the electrons in our DFT code. If that leaves no O or no metal, the most changed one is added, which is that within 4 Å whose 1s level the defect moves most, up or down. In, Ga and Zn count as bonded to O within 2.65, 2.35 and 2.5 Å, and to H within 2.45, 2.2 and 2.25, and H to O within 1.3.", "film's_making": "The film is modelled by 8 cubic, periodic and stoichiometric cells of 174 atoms, with no surface and no hydrogen of their own. A learned potential cooled each from a melt, at 10 K/ps from 1,900 to 700 K, at no pressure. r²SCAN relaxed the cells to zero pressure, though a cube keeps a shear stress of about 1 GPa, and aged them: it put a vacancy (neutral, and +2) or a proton at each O, or a hydride beside each metal atom, relaxed, undid that and relaxed again, and kept any form that was over 0.04 eV lower with no O–O or metal–metal bond. A wider search can still find lower ones. A sputtered or ALD film isn't made so, and its structure may differ.", "known_errors": "An initial-state shift can have the wrong sign beside a defect: in our first 450 or so defects, r²SCAN's hole added 0.4 to 1.0 eV at a hydroxyl, and took 0.3 to 1.0 eV from a metal with trapped electrons, 0.2 ± 0.1 from a hydride's metal and 0.1 ± 0.2 from an O beside a vacancy. Beside a charged defect that was alone, with no free carriers, the shifts would be roughly 0.2 eV higher for each positive charge and lower for each negative one, which can be 100% of them, and that isn't added. The few drawn atoms leave the zero of the shifts with a hole unsure by about 0.04 eV, or 8% of a shift of 0.5 eV. In five defects' cells, a cutoff of 600 eV or four k-points moved r²SCAN's shifts by at most 0.01 eV, or 2% of their mean size. Between gases, such shifts were within about 5% of those of PySCF with all electrons, though each metal had only two or three gases. No larger cell was tried, and no second code has repeated a film.", "lab_check": "Against hydroxyls' measured O 1s shifts in eight crystalline hydroxides and oxyhydroxides, r²SCAN's were 14% (0.16 eV) off on average, mostly too small, which passes our bar of 25%. LAK's and HSE06's were 12% off. In amorphous InGaZnO₄, ZnGa₂O₄ and ZnAl₂O₄, seven separations of O 1s from a metal's line, less the same in that metal's own oxide, were 92% (0.23 eV) off in r²SCAN, which misses that bar, though the sources themselves scatter by 0.1 to 0.3 eV. The shifts of metal–metal bonds in GaSe and InSe had the right sign and were 33% too small, but are too few for a test. No shift at a vacancy or a hydride was checked.", "series": "XPS shifts: added H atoms in amorphous In–Ga–Zn oxide (In:Ga:Zn = 3:2:1)", "cell": {"name": "cell 2, site 113", "atoms_with_no_defect": "In36 Ga24 Zn12 O102", "side_Å": 13.08, "film's_density_g/cm³": 6.15}, "charge": "+1", "hydrogen_is": "a hydroxyl", "atoms_within_4_Å_of_the_defect_or_described_below,_by_their_numbers_in_this_cell,_xyz_in_Å": "H 174: 0.00 0.00 0.00; O 147: 0.52 0.78 -0.27; O 92: -1.23 -1.13 1.10; O 127: -1.55 -0.47 -1.92; In 14: -0.15 1.39 -2.14; O 128: 0.98 -1.99 -1.31; Ga 53: -2.03 0.45 1.54; In 2: 0.82 2.46 1.01; O 126: -2.72 1.21 0.05; O 104: -0.92 1.73 2.31; In 0: 2.45 -1.84 0.12; O 118: 1.84 -1.39 2.05; In 26: -2.48 -1.84 -0.53; Zn 68: -0.04 -1.44 -2.90; O 75: 3.37 0.05 0.26; In 16: -0.07 -2.20 2.60; O 169: 1.86 1.56 2.60; O 113: 0.10 3.71 -0.60; O 166: 2.61 2.73 -0.23; Ga 37: -3.12 0.77 -2.00; Ga 42: 3.23 0.51 2.02; O 78: 0.36 0.27 -3.84; O 110: -2.02 2.27 -2.54", "about_this_form": ["The film doesn't go back once this defect is undone, so its changes include a lasting rearrangement."], "atoms": [{"line": "O 1s of atom 147", "is": "a hydroxyl's O", "neighbours_(and_how_many_O_each_metal_has)": "In at 2.07 Å (5 O), In at 2.14 Å (6 O); H at 0.976 Å", "from_the_defect_Å": 0.98, "in_the_perfect_film": "Ga at 1.94 Å (4 O), In at 2.13 Å (5 O), In at 2.17 Å (4 O), In at 2.24 Å (6 O)", "moved_from_there_Å": 0.24, "initial-state_shift_in_r²SCAN_eV": 0.37, "of_which_the_change_from_the_perfect_film_eV": -0.3, "shift_with_the_hole_eV": {"r²SCAN": 1.11, "LAK": 1.27, "HSE06": 1.13}}, {"line": "In 3d of atom 14", "is": "the most changed metal within 4 Å", "neighbours": "O at 2.07, 2.10, 2.11, 2.13 and 2.34 Å; nearest metal Zn at 2.94 Å", "from_the_defect_Å": 2.56, "in_the_perfect_film": "O at 2.09, 2.11, 2.12, 2.13 and 2.35 Å; nearest metal Zn at 2.98 Å", "moved_from_there_Å": 0.02, "initial-state_shift_in_r²SCAN_eV": -0.02, "of_which_the_change_from_the_perfect_film_eV": -0.32, "shift_with_the_hole_eV": {"r²SCAN": 0.05, "LAK": 0.05, "HSE06": 0.03}}], "other_atoms_within_4_Å": {"columns": "the atom (and its neighbours), its distance from the defect in Å, its initial-state shift in r²SCAN, and the change in that from the perfect film, in eV", "rows": ["O 92 (In2Ga) 2.00 0.06 -0.14", "O 127 (In2GaZn) 2.51 -0.53 -0.14", "O 128 (In2Zn) 2.58 -0.25 -0.28", "Ga 53 (4 O) 2.59 0.10 0.04", "In 2 (6 O) 2.78 -0.05 -0.20", "O 126 (Ga2Zn) 2.97 -0.56 -0.18", "O 104 (In3Ga) 3.03 0.29 -0.02", "In 0 (5 O, was 4 O) 3.06 0.18 0.04", "O 118 (In3) 3.08 -0.42 0.05", "In 26 (5 O) 3.13 0.14 -0.06", "Zn 68 (4 O) 3.24 -0.27 0.03", "O 75 (InGa2) 3.38 -0.12 -0.25", "In 16 (6 O) 3.41 0.09 0.17", "O 169 (In2Ga) 3.56 0.11 -0.02", "O 113 (In2Ga2) 3.76 -0.05 0.03", "O 166 (InGa2) 3.78 -0.29 -0.17", "Ga 37 (6 O) 3.79 -0.30 -0.03", "Ga 42 (4 O) 3.85 -0.06 -0.10", "O 78 (In3Zn) 3.87 0.11 -0.08", "O 110 (In3Ga) 3.96 0.14 -0.05"]}, "initial-state_shifts_in_r²SCAN_of_the_cell's_101_O_other_than_a_hydroxyl's": {"mean_change_from_the_perfect_film_of_the_12_within_4_Å_eV": -0.1, "greatest_eV": {"here": 1.01, "at_the_same_sites_in_the_perfect_film": 0.97}, "number_over_+0.8_eV": {"here": 4, "at_the_same_sites_in_the_perfect_film": 3}}, "rough_addition_to_the_shifts_beside_the_defect_if_it_were_alone,_with_no_background_or_free_carriers,_as_a_point_charge_in_the_film's_calculated_static_permittivity_eV": 0.18, "mean_seconds_for_one_hole_on_16_vCPUs,_with_the_last_two_starting_from_r²SCAN's_orbitals": {"the start in PBEsol": 290, "r²SCAN": 486, "LAK": 649, "HSE06": 2813}, "run_times": ["r²SCAN ground state, with core levels and field gradients, in VASP, 2 runs (174 to 175 atoms): 671 to 684 s each on 16 vCPUs (Intel Xeon).", "single points with a core hole in r²SCAN, then LAK, then HSE06, in VASP, 2 runs (175 atoms): 3,637 to 4,842 s each on 16 vCPUs (AMD EPYC).", "LAK ground state, with core levels and field gradients, in VASP (175 atoms): 1,188 s on 16 vCPUs (Intel Xeon).", "HSE06 ground state, with core levels and field gradients, in VASP (175 atoms): 3,948 s on 16 vCPUs (Intel Xeon)."]}